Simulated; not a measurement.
{"formula": "Ba2YSnO6", "space_group": "Fm-3m", "property": "magnetocrystalline anisotropy and orbital moments", "method": {"name": "r²SCAN with spin–orbit coupling, by second variation with a local stand-in for r²SCAN's exchange–correlation kernel in the spins' response", "program": "dft", "known_error": "On 20 ferromagnetic metals in our tests, given their measured structures and orders, it had the measured easy direction for 15 and the anisotropy constant within a factor of two for 10, but another order can reverse its sign."}, "notes": ["These values belong to the calculated collinear order, which may well not be the real one, and another order would have others.", "The finest k-mesh has 216 points, with 94 empty bands and a smearing of 0.1 eV.", "By its cubic symmetry the crystal has no anisotropy of second order.", "The remaining notes are on the crystal's structure and ground state.", "r²SCAN can give a metal moments that are too large, or that the real one lacks, and can choose the wrong order."], "caution": "The crystal's structure or ground state is in some doubt; see the notes after the results.", "structure": {"cell": {"a": 8.544}, "sites": [["Ba", "8c", 0.25, 0.25, 0.25], ["Y", "4a", 0, 0, 0], ["Sn", "4b", 0.5, 0.5, 0.5], ["O", "24e", 0.2596, 0, 0]], "relaxed_in": "r²SCAN", "starting_structure": "a calculated one from the Open Quantum Materials Database"}, "values": {"anisotropy_constant_MJ_per_m3": null}, "ground_state": {"method": "r²SCAN", "program": "dft", "energy_above_hull_meV_per_atom": 59, "magnetic_order": "ferromagnetic"}, "notes_on_the_results": {"notes": ["None of the figures below is given as a value, since it is an oxide or a halide that comes out as a metal, which is often false and then spoils the anisotropy.", "Spin–orbit coupling is added to the collinear state by second variation. In r²SCAN the spin moments within atomic spheres are O 0.17 μB. The net spin moment gives μ₀M = 0.07 T.", "Orbital moments within atomic spheres, in second variation, with the spins along a, and positive where parallel to the atom's spin: O 0.002 μB.", "The remaining notes are on the crystal's structure and ground state.", "The crystal's carriers and moments are those of holes in its anions' p bands. A functional without exact exchange spreads such holes too far, and so can a hybrid on the same symmetric structure. A real crystal would probably trap them, on single anions or in bonds between two, and not be a magnetic metal."]}, "run_times": {"this_property": ["r²SCAN single point with force-theorem magnetic anisotropy (10 atoms, 6×6×6 k-mesh, spin-polarised): 33 s on 4 vCPUs (AMD EPYC)."]}}